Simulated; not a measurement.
{"formula": "Ba3CaGe2O8", "space_group": "P-3m1", "property": "elastic stiffness", "method": {"name": "r²SCAN, from the stresses under strains of about 1% with the atoms relaxed, at 0 K", "program": "dft", "known_error": "In our tests of r²SCAN on semiconductors and insulators without moments, the bulk modulus was typically 6% from the measured one (167 crystals), and the shear modulus 4%, mostly too high (57)."}, "notes": ["The constants are the independent ones, in Voigt's notation, with x along a and y in the plane of a and b.", "The first three moduli are a polycrystal's, as Hill's means of Reuss's and Voigt's bounds, and they give the sound speeds and the Debye temperature. The hydrostatic bulk modulus is a single crystal's, in the limit of zero pressure. The minimum conductivity is Cahill's estimate of what vibrations alone would carry in the same solid fully disordered, at high temperature, and isn't the crystal's.", "An elastically stable crystal can still have unstable vibrations.", "The remaining notes are on the crystal's structure and ground state.", "The gap in r²SCAN is typically 20 to 30% too narrow, by our tests."], "values": {"bulk_modulus_GPa": 83.5, "shear_modulus_GPa": 46.8, "young_modulus_GPa": 118, "poisson_ratio": 0.26, "elastically_stable": true, "elastic_constants_GPa": {"C11": 142, "C12": 49.1, "C13": 44.6, "C33": 199, "C44": 41.4, "C14": -9.7}, "density_g_per_cm3": 5.34, "hydrostatic_bulk_modulus_GPa": 82.8, "bulk_modulus_bounds_GPa": [82.8, 84.3], "shear_modulus_bounds_GPa": [45.0, 48.7], "universal_anisotropy_index": 0.43, "bulk_over_shear_modulus": 1.78, "young_moduli_along_x_y_z_GPa": [116, 116, 178], "linear_compressibilities_along_x_y_z_per_TPa": [4.54, 4.54, 2.99], "longitudinal_sound_speed_km_per_s": 5.23, "transverse_sound_speed_km_per_s": 2.96, "mean_sound_speed_km_per_s": 3.29, "debye_temperature_K": 388, "minimum_lattice_thermal_conductivity_W_per_m_K": 0.97}, "structure": {"cell": {"a": 5.895, "c": 7.492}, "sites": [["Ba", "1a", 0, 0, 0], ["Ba", "2d", "1/3", "2/3", 0.3403], ["Ca", "1b", 0, 0, 0.5], ["Ge", "2d", "1/3", "2/3", 0.7861], ["O", "2d", "1/3", "2/3", 0.0158], ["O", "6i", 0.1744, 0.8256, 0.692]], "relaxed_in": "r²SCAN", "starting_structure": "a calculated one from the Alexandria database"}, "ground_state": {"method": "r²SCAN", "program": "dft", "energy_above_hull_meV_per_atom": 0, "magnetic_order": "none"}, "run_times": {"this_property": ["r²SCAN relaxation in a fixed cell for the elastic constants, 5 runs (14 atoms, 100 k-points): from 9 s (2 steps) to 14 s (5 steps) on 16 vCPUs, summing to 61 s."]}}